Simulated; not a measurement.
{"material": "amorphous Sb₃₂Se₆₃S₅", "nominal_atomic_percent": {"S": 5.0, "Sb": 32.0, "Se": 63.0}, "how_its_cells_were_made": "A learned potential (a NEP) cooled 6 melts of about 100 atoms (starting temperature 1200 K) at 0.7 K/ps, under 0.3 GPa, and another, PET-MAD, annealed them. VASP, in r²SCAN+rVV10 without spin, then relaxed each glass's atoms and volume at 0 K. The melts were cooled under a load, which was chosen to bring six trial glasses near their measured densities. So fast a quench leaves more disorder than a real glass has, and the composition may really crystallise or unmix.", "cell": "Number 6 of 6. One cell's values scatter about the glass's.", "atoms_in_the_cell": {"S": 5, "Sb": 32, "Se": 63}, "structure": {"method": "A learned potential's quench, last relaxed in r²SCAN+rVV10 by our DFT code.", "cubic_cell_side_angstrom": 14.364, "positions_angstrom": {"S": [[7.37, 9.8, 3.7], [12.99, 8.16, 0.62], [6.67, 5.6, 4.14], [5.28, 8.84, 8.57], [8.75, 4.63, 1.61]], "Sb": [[12.27, 6.06, 8.47], [12.03, 2.05, 13.03], [9.16, 5.07, 4.06], [8.05, 11.79, 4.89], [11.39, 6.26, 0.67], [3.69, 10.76, 11.16], [1.07, 4.07, 11.77], [8.75, 2.8, 10.64], [8.39, 1.83, 2.12], [0.11, 9.72, 11.69], [2.27, 0.98, 5.33], [5.74, 13.86, 2.21], [11.45, 1.78, 7.19], [2.28, 8.04, 2.67], [4.26, 6.66, 9.08], [7.17, 12.83, 13.01], [2.43, 11.42, 0.37], [6.19, 0.3, 8.17], [11.81, 13.2, 9.93], [0.78, 8.27, 6.63], [7.57, 8.19, 9.65], [4.83, 3.47, 11.72], [2.4, 0.89, 13.12], [6.32, 4.35, 6.84], [6.28, 8.78, 5.76], [3.24, 11.54, 4.01], [12.2, 9.11, 2.81], [9.95, 10.05, 14.26], [7.6, 6.98, 13.37], [0.53, 4.34, 6.25], [0.67, 11.54, 8.58], [6.24, 5.01, 1.7]], "Se": [[7.05, 4.42, 13.16], [0.17, 14.23, 2.21], [9.94, 7.76, 2.25], [2.67, 9.17, 13.02], [10.45, 10.41, 5.41], [3.19, 5.45, 12.36], [12.94, 2.84, 2.37], [9.57, 6.51, 10.75], [9.72, 1.0, 12.24], [1.1, 2.09, 7.35], [10.14, 13.24, 7.68], [11.41, 1.5, 1.17], [9.01, 2.27, 8.01], [12.55, 2.1, 9.57], [11.7, 12.11, 6.34], [13.23, 7.17, 11.27], [8.32, 13.48, 2.16], [11.08, 7.79, 12.05], [5.91, 7.97, 11.71], [0.15, 13.94, 4.56], [2.46, 14.05, 1.68], [2.83, 12.64, 7.38], [11.07, 11.31, 1.93], [9.03, 10.25, 10.54], [3.13, 4.5, 3.52], [4.14, 5.83, 6.6], [0.35, 10.81, 6.05], [13.4, 14.17, 12.41], [1.15, 6.4, 0.92], [5.43, 13.06, 4.69], [6.58, 5.4, 9.33], [0.4, 7.23, 4.27], [6.11, 7.51, 1.06], [4.75, 2.35, 7.51], [2.41, 2.09, 10.68], [3.66, 9.36, 5.32], [5.91, 1.96, 3.03], [4.52, 12.64, 12.89], [12.58, 8.17, 6.95], [0.53, 5.49, 8.61], [12.19, 4.29, 6.34], [1.48, 2.8, 3.57], [9.26, 2.44, 4.5], [4.58, 2.07, 13.9], [7.75, 12.2, 10.5], [13.81, 13.87, 8.4], [11.28, 3.94, 10.37], [12.07, 4.97, 2.91], [10.53, 12.19, 12.85], [12.57, 12.62, 14.02], [0.89, 10.27, 2.32], [1.5, 12.26, 11.13], [0.72, 2.71, 14.01], [7.41, 10.54, 14.23], [12.65, 10.68, 9.66], [4.45, 10.71, 1.83], [6.94, 10.92, 7.09], [4.0, 13.61, 9.21], [8.96, 8.05, 7.24], [6.57, 0.91, 10.66], [9.34, 5.79, 7.3], [1.57, 9.07, 9.61], [3.06, 5.0, 1.23]]}}, "density": {"method": "The volume that VASP's r²SCAN+rVV10 gave after the learned potential's quench.", "known_error": "It was about 4% under the measured density in 32 chalcogenide glasses and films.", "g_per_cm3": 5.06}, "thermal_conductivity": {"method": "Calculated by the harmonic theory of Allen and Feldman, in r²SCAN+rVV10 without spin, by our plane-wave PAW DFT code. That relaxed the cell's atoms again at its volume, to 0.003 eV/Å, and found its force constants by perturbation theory, at 300 eV and Γ. They were interpolated to 4×4×4 wavevectors. The long-ranged forces of the Born charges are left out in this cell, where the filled and empty levels at that k-point, which may be a defect's, lie within 0.5 eV, and the levels there are smeared by 0.05 eV. A mode's diffusivity sums its couplings to the others by the heat flux, and we gave that sum's delta function a Gaussian's standard deviation of 0.34 meV, which is four spacings of the lower half of the modes. The modes have Bose–Einstein statistics, and the structure is frozen at every temperature. Anharmonicity, the long free paths of sound waves, any electrons' heat and a film's interfaces are left out.", "known_error": "It usually reads low, and it failed its check on changes. For about 35 chalcogenide glasses and films at room temperature, it gave a median of about 0.75 of the measured value, and 0.6 to 1.15 for eight in ten. Most bulk selenides read about 0.7, as did Ge₂Sb₂Te₅, the best-measured film, while one laboratory's films and two Te-rich glasses mostly read high. It followed the changes among bulk Ge–Ga–Se glasses, but among like tellurides it did worse than assuming none. Other temperatures are unchecked, and many such glasses soften or crystallise below 600 K.", "at_300_k_w_per_m_k": 0.158, "along_x_y_and_z_at_300_k_w_per_m_k": [0.153, 0.165, 0.155], "by_temperature_w_per_m_k": {"100 K": 0.144, "150 K": 0.152, "200 K": 0.155, "250 K": 0.157, "300 K": 0.158, "400 K": 0.159, "500 K": 0.159, "600 K": 0.159}}, "run_times": ["r²SCAN+rVV10 relaxation, perturbation theory and Allen–Feldman sums in our DFT code (100 atoms): 1,004 s on 16 vCPUs (AMD EPYC)."]}